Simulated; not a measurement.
{"formula": "AuCrS2", "space_group": "R-3m", "property": "Bader charges", "method": {"name": "r²SCAN, with Bader's analysis of the density", "program": "our DFT code", "known_error": "In our tests on over 100 crystals, our DFT code's and VASP's mean charges of an element differed by 0.01 e in the median, and by about 0.3 e at most, in perchlorates, where our DFT code's match a calculation with all the electrons."}, "notes": ["A Bader charge is not an oxidation state: in a salt it's usually smaller, and in an alloy it also counts how the atoms share the space.", "Our own script averages the atoms' charges, and gives any maximum of the density on a bond between two like atoms of a non-metal or metalloid to those atoms.", "The values leave out spin–orbit coupling.", "The remaining notes are on the crystal's structure and ground state.", "With spin–orbit coupling a gap in r²SCAN is usually too narrow, so it needn't be nearer the real one than the gap without.", "r²SCAN can choose the wrong magnetic order, or give one to a crystal that really has none."], "caution": "The crystal's structure or ground state is in some doubt; see the notes after the results.", "structure": {"cell": {"a": 3.539, "c": 21.336}, "sites": [["Au", "3a", 0, 0, 0], ["Cr", "3b", 0, 0, 0.5], ["S", "6c", 0, 0, 0.1077]], "relaxed_in": "r²SCAN", "starting_structure": "a measured one from the Crystallography Open Database"}, "values": {"mean_charges_e": {"Au": 0.18, "Cr": 1.41, "S": -0.8}, "mean_basin_volumes_Å3": {"Au": 25.6, "Cr": 9.6, "S": 21.0}}, "ground_state": {"method": "r²SCAN", "program": "our DFT code", "energy_above_hull_meV_per_atom": 0, "magnetic_order": "antiferromagnetic"}, "notes_on_the_results": {"notes": ["The remaining notes are on the crystal's structure and ground state.", "Without a U, the gap in r²SCAN of a compound with moments on an open d shell can be several times too narrow."]}, "run_times": {"this_property": ["Our DFT code, r²SCAN single point with Bader charges (8 atoms, 800 k-points, spin-polarised): 18 s on 16 vCPUs (AMD EPYC)."]}}